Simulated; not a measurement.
{"formula": "CdFeCl14", "space_group": "P1", "property": "orbital make-up of the electronic states", "method": {"name": "r²SCAN+rVV10, with Löwdin's projections of the states", "program": "our DFT code", "known_error": "In our tests on 61 crystals, our DFT code and VASP agreed within 0.05 eV on a centre and 1 point on a share nine times in ten, but another choice of orbitals often changes a share by 10 to 60% of itself, and typically moves a centre by 0.1 eV, or by 0.3 for an early metal's d and 0.7 for a metal's p."}, "notes": ["Our DFT code projects the states on free atoms' orbitals, made orthogonal by Löwdin's method, and our own script averages over energy, so counts and shares are approximate.", "A shell's centre is the mean energy of the middle 80% of its filled states, over all its element's atoms, and its marks are the means around their 10% and 90% points. Its count includes its share of the bonds, so a formally empty shell has one too.", "In our tests against measurement (in arXiv:1505.05245 and arXiv:2007.11150), r²SCAN put the d states of Zn and Cd 1.6 to 3.2 eV too high.", "Energies are from the valence-band top, and states are counted down to −12 eV, or −17 for Cd 4d and Cl 3p. A shell may have gaps between its marks, so its centre is a mean and needn't be a level. Weight in a distant band can pull a mark far out, and the centre too.", "The shares of the highest filled and the lowest empty state are means over any states that are degenerate with them. Those within 0.3 eV can differ, since a flatter band nearby can outweigh that state.", "The rest of the states lies in shells that aren't named, such as most elements' outer s, or in no orbital, as between the atoms. Most metals' empty p shells aren't projected on, so their neighbours' counts and shares take in part of that weight.", "The remaining notes are on the crystal's structure and ground state.", "DFT overbinds the Cl₃⁻ ion. In our test of the free ion, Cl⁻ and Cl₂ bind by 1.07 eV in CCSD(T), but by 1.50 in r²SCAN and 1.29 in HSE06. So a crystal that holds it can seem more stable than it is, by about that difference for each ion. In our tests on three salts of Br₃⁻ and I₃⁻, which are measured from the solid halogens, r²SCAN and HSE06 differed by under 0.1 eV, against 0.6 to 0.7 for those of F₃⁻.", "Without a U, the gap in r²SCAN+rVV10 of a compound with moments on an open d shell can be several times too narrow.", "r²SCAN+rVV10 can choose the wrong magnetic order, or give one to a crystal that really has none."], "caution": "The crystal's structure or ground state is in some doubt; see the notes after the results.", "structure": {"cell": {"a": 6.924, "b": 7.142, "c": 10.941, "alpha": 72.89, "beta": 75.07, "gamma": 62.04}, "sites": [["Cd", "1a", 0, 0, 0], ["Fe", "1a", 0.2567, 0.7554, 0.7411], ["Cl", "1a", 0.1128, 0.4737, 0.5349], ["Cl", "1a", 0.219, 0.1978, 0.101], ["Cl", "1a", 0.3764, 0.8927, 0.8511], ["Cl", "1a", 0.4328, 0.4043, 0.7737], ["Cl", "1a", 0.2722, 0.9141, 0.5403], ["Cl", "1a", 0.516, 0.5532, 0.3868], ["Cl", "1a", 0.5261, 1.0036, 0.1502], ["Cl", "1a", 0.6364, 0.4556, 0.2132], ["Cl", "1a", 0.7901, 0.3869, 0.9813], ["Cl", "1a", 0.819, 0.9577, 0.3892], ["Cl", "1a", 0.6863, 0.093, 0.5471], ["Cl", "1a", 0.8416, 0.4446, 0.6431], ["Cl", "1a", 0.9938, 0.7389, 0.2002], ["Cl", "1a", 0.9061, 0.855, 0.8374]], "relaxed_in": "r²SCAN+rVV10", "starting_structure": "a calculated one from the Alexandria database"}, "values": {"filled_shells": {"Cd 4d": {"electrons_per_atom": 10.0, "centre_eV": -6.9, "lower_mark_eV": -7.0, "upper_mark_eV": -6.3}, "Fe 3d": {"electrons_per_atom": 6.0, "centre_eV": -3.76, "lower_mark_eV": -4.7, "upper_mark_eV": -0.9}, "Cl 3p": {"electrons_per_atom": 5.1, "centre_eV": -2.08, "lower_mark_eV": -4.9, "upper_mark_eV": -0.3}}, "shares_within_0.3_eV_of_the_valence_band_top_percent": {"Cl 3p": 98, "Fe 3d": 2, "the rest": 1}, "shares_within_0.3_eV_of_the_conduction_band_bottom_percent": {"Cl 3p": 99, "Fe 3d": 1, "the rest": 1}, "shares_of_the_highest_filled_state_percent": {"Cl 3p": 98, "Fe 3d": 1, "the rest": 1}, "shares_of_the_lowest_empty_state_percent": {"Cl 3p": 99, "Fe 3d": 1, "the rest": 1}}, "ground_state": {"method": "r²SCAN+rVV10", "program": "our DFT code", "energy_above_hull_meV_per_atom": 96, "magnetic_order": "antiferromagnetic"}, "notes_on_the_results": {"notes": ["The remaining notes are on the crystal's structure and ground state.", "The crystal's relaxation moved far from the starting structure."]}, "run_times": {"this_property": ["Our DFT code, r²SCAN+rVV10 single point with density of states (32 atoms, 45 k-points, 240-point k-mesh for the density of states, spin-polarised): 10 min on 16 vCPUs (Intel Xeon)."]}}